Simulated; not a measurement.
{"formula": "HfZrPd2Cu2Ga2", "space_group": "P-4m2", "property": "plasma frequency and Fermi velocity", "method": {"name": "r²SCAN", "program": "The DFT code and BoltzTraP2 26.3.1", "known_error": "In our tests on 28 metals, its plasma frequencies missed the measured ones by 13% in the median and were mostly too high, most of all in the magnets Fe and FeSn, at 1.7 and 2.6 times the measured."}, "notes": ["BoltzTraP2 interpolated the bands from 168 irreducible k-points. The sums over the Fermi surface are at 300 K, without spin–orbit coupling. The plasma frequency is Drude's, unscreened. All electrons are taken to have one mean free path λ, which isn't calculated. Correlations that make electrons heavier are left out."], "values": {"plasma_frequency_eV": 3.97, "rms_fermi_velocity_1e5_m_per_s": 5.33, "resistivity_times_mean_free_path_1e-16_ohm_m2": 17.2, "lowest_plasma_frequency_eV": 3.94, "highest_plasma_frequency_eV": 3.99, "resistivity_times_mean_free_path_along_best_axis_1e-16_ohm_m2": 17.1, "resistivity_times_mean_free_path_along_worst_axis_1e-16_ohm_m2": 17.4}, "structure": {"cell": {"a": 4.429, "c": 6.344}, "sites": [["Hf", "1a", 0, 0, 0], ["Zr", "1c", 0.5, 0.5, 0.5], ["Pd", "2g", 0, 0.5, 0.2457], ["Cu", "2g", 0, 0.5, 0.7547], ["Ga", "1b", 0.5, 0.5, 0], ["Ga", "1d", 0, 0, 0.5]], "relaxed_in": "r²SCAN", "starting_structure": "a calculated one from the Open Quantum Materials Database"}, "ground_state": {"method": "r²SCAN", "program": "dft", "energy_above_hull_meV_per_atom": 65, "magnetic_order": "none"}, "notes_on_the_results": {"notes": ["The plasma frequency is 3.99 eV in the ab plane and 3.94 along c, with a root mean square of 3.97. On their own k-mesh, these sums have 0.33 states per eV and atom at the Fermi level.", "The resistivity times λ is 17.1 × 10⁻¹⁶ Ω m² in the ab plane and 17.4 along c, with a harmonic mean of 17.2."]}, "run_times": {"this_property": ["r²SCAN single point with band energies, 2 runs (8 atoms, 384 k-points): 27 s (bands at 72 k-points) and 39 s (bands at 168 k-points) on 4 vCPUs (AMD EPYC).", "r²SCAN single point with band energies (8 atoms, 384 k-points, bands at 320 k-points): 24 s on 16 vCPUs (AMD EPYC).", "BoltzTraP2, band interpolation and Boltzmann transport, 2 runs (8 atoms, 6 bands): 5 s (72 irreducible k-points) and 5 s (168 irreducible k-points) on 4 vCPUs (Intel Xeon).", "Together these used 11 vCPU-minutes."]}}